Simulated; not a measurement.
{"formula": "CrTi2V3(PO4)6", "space_group": "P1", "property": "relaxed structure and formation energy", "method": {"name": "r²SCAN+U (U = 1 eV on Cr, 1.4 eV on Ti and 1 eV on V)", "program": "dft", "known_error": "On oxides and halides with a U in our tests, it missed measured formation enthalpies by 0.03 eV per atom and volumes by 1% on average. Its competing phases and elements may have used any of our builds. Put on one zero, their energies agreed within 0.13 meV per atom in nine of ten, but about one magnetic run in fifty ended in another state."}, "notes": ["A learned potential took the relaxation's first steps, and DFT finished it. No distortion of lower symmetry was looked for, except any that an order of spins or orbitals brings, so the crystal may be unstable against one.", "The hull is built from a list of measured and predicted phases of these elements, in the same method. Most of those were relaxed by a learned potential and then loosely by DFT, which in a few left the potential's cell as it was.", "The energies of the metals with a U, and of O₂, F₂ and Cl₂, each have a shift that is fitted to measured formation enthalpies.", "A label such as Ti1 counts that element's sites, in the structure's order.", "The formation energy is relative to Cr's fitted energy, Ti's fitted energy, V's fitted energy, black P (measured enthalpies usually start from red P or else from white P, which lies higher) and O₂'s fitted energy.", "In our tests on oxides, the gap in r²SCAN with a U missed measured ones by 0.5 eV on average, and was about as often too wide as too narrow.", "r²SCAN+U can choose the wrong magnetic order, or give one to a crystal that really has none.", "With a U, an order of the d orbitals can distort a crystal far more than it really does."], "caution": "Some of these results are doubtful; see the notes after them.", "values": {"formation_energy_eV_per_atom": -2.611, "energy_above_hull_meV_per_atom": 49, "band_gap_eV": 1.46, "gap_is_direct": false, "least_direct_gap_eV": 1.48, "density_g_per_cm3": 3.36, "volume_Å3_per_atom": 11.95, "magnetic_order": "ferrimagnetic", "kind_of_order_is_decided_in_this_method": false, "net_moment_μB_per_formula_unit": 1.0, "dimensions_of_bonding": 3, "is_polar": true, "nearest_neighbours_Å": {"P–O": 1.49, "Cr–O": 1.92, "V–O": 1.92, "Ti–O": 2.04}, "neighbours": {"Cr": "6 O at 1.92 to 2.05 Å [CrO₆ octahedron, angles 79 to 99°]", "Ti1 and Ti2": "6 O at 2.04 to 2.13 Å [TiO₆ octahedron, angles 75 to 105°]", "V1, V2 and V3": "6 O at 1.92 to 2.11 Å [VO₆ octahedron, angles 78 to 99°]", "P1, P2, P3, P4, P5 and P6": "4 O at 1.49 to 1.58 Å", "O1, O4, O8, O9, O12, O13, O16, O17 and O21": "1 P at 1.49 to 1.51 Å and 1 V at 1.92 to 1.97 Å (P–O–V 150 to 154°)", "O2, O6, O10, O11, O14, O15, O18, O19 and O23": "1 P at 1.56 to 1.58 Å, 1 V at 2.03 to 2.11 Å and 1 Ti at 2.04 to 2.13 Å", "O3, O7 and O22": "1 P at 1.57 Å, 1 Cr at 2.01 to 2.05 Å and 1 Ti at 2.08 to 2.13 Å", "O5, O20 and O24": "1 P at 1.50 Å and 1 Cr at 1.92 Å (P–O–Cr 150 to 154°)"}, "shortest_distances_of_other_pairs_Å": {"Ti–V": 2.84, "Cr–Ti": 2.86}, "lowest_mixture_of_other_formulas": [{"formula": "VPO4", "space_group": "Cmcm", "share_of_atoms": 0.5, "formation_energy_eV_per_atom": -2.574, "structure_is_from": "the Materials Project"}, {"formula": "TiPO4", "space_group": "Cmcm", "share_of_atoms": 0.333, "formation_energy_eV_per_atom": -2.883, "structure_is_from": "the Materials Project"}, {"formula": "CrPO4", "space_group": "Imma", "share_of_atoms": 0.167, "formation_energy_eV_per_atom": -2.47, "structure_is_from": "the Materials Project"}], "energy_above_that_mixture_meV_per_atom": 49}, "structure": {"cell": {"a": 8.3, "b": 8.392, "c": 8.404, "alpha": 61.38, "beta": 61.97, "gamma": 61.95}, "sites": [["Cr", "1a", 0, 0, 0], ["Ti", "1a", 0.143, 0.1395, 0.1425], ["Ti", "1a", 0.6412, 0.6404, 0.6409], ["V", "1a", 0.2849, 0.2806, 0.2812], ["V", "1a", 0.4969, 0.5001, 0.5011], ["V", "1a", 0.7845, 0.7803, 0.7816], ["P", "1a", 0.0976, 0.683, 0.3884], ["P", "1a", 0.1831, 0.6021, 0.8927], ["P", "1a", 0.3898, 0.0971, 0.6858], ["P", "1a", 0.6012, 0.8882, 0.1818], ["P", "1a", 0.6855, 0.3887, 0.0993], ["P", "1a", 0.8906, 0.1829, 0.6003], ["O", "1a", 0.0334, 0.6392, 0.8145], ["O", "1a", 0.0459, 0.2, 0.3974], ["O", "1a", 0.0823, 0.8867, 0.2336], ["O", "1a", 0.141, 0.5301, 0.3171], ["O", "1a", 0.1415, 0.7561, 0.9624], ["O", "1a", 0.1962, 0.3991, 0.0487], ["O", "1a", 0.2357, 0.0776, 0.8891], ["O", "1a", 0.249, 0.646, 0.4648], ["O", "1a", 0.3192, 0.1372, 0.5306], ["O", "1a", 0.3888, 0.5841, 0.7411], ["O", "1a", 0.3946, 0.0413, 0.1975], ["O", "1a", 0.4596, 0.252, 0.6492], ["O", "1a", 0.5337, 0.313, 0.1363], ["O", "1a", 0.5448, 0.8946, 0.7029], ["O", "1a", 0.5825, 0.7336, 0.3861], ["O", "1a", 0.6423, 0.8153, 0.0309], ["O", "1a", 0.6454, 0.4563, 0.2538], ["O", "1a", 0.6995, 0.5455, 0.8971], ["O", "1a", 0.7366, 0.3865, 0.5805], ["O", "1a", 0.7531, 0.9618, 0.1461], ["O", "1a", 0.8183, 0.0296, 0.6379], ["O", "1a", 0.8915, 0.2352, 0.0801], ["O", "1a", 0.8926, 0.6984, 0.5416], ["O", "1a", 0.9616, 0.1438, 0.7546]], "relaxed_in": "r²SCAN+U (U = 1 eV on Cr, 1.4 eV on Ti and 1 eV on V)", "before_relaxation": {"source": "a calculated one from the Materials Project", "space_group": "R3", "cell": {"a": 8.695, "c": 20.365}, "sites": [["Cr", "3a", 0, 0, 0], ["Ti", "3a", 0, 0, 0.1444], ["Ti", "3a", 0, 0, 0.6426], ["V", "3a", 0, 0, 0.2835], ["V", "3a", 0, 0, 0.4994], ["V", "3a", 0, 0, 0.783], ["P", "9b", 0.0391, 0.6686, 0.0581], ["P", "9b", 0.0414, 0.3733, 0.559], ["O", "9b", 0.0082, 0.2025, 0.9545], ["O", "9b", 0.0099, 0.1789, 0.5705], ["O", "9b", 0.0096, 0.8044, 0.4535], ["O", "9b", 0.0104, 0.833, 0.0698], ["O", "9b", 0.1397, 0.6773, 0.9967], ["O", "9b", 0.1411, 0.4628, 0.497], ["O", "9b", 0.1622, 0.6743, 0.3796], ["O", "9b", 0.1632, 0.4855, 0.8804]]}}, "notes_on_the_results": {"notes": ["The crystal's relaxation began in space group R3 with 36 atoms in the primitive cell, and didn't keep that symmetry.", "Through its 6 O, Cr shares a face with 1 Ti, and corners with 6 P. Through its 6 O, Ti1 shares faces with 1 Cr and 1 V, and corners with 6 P. Through its 6 O, Ti2 shares faces with 2 V, and corners with 6 P. Through its 6 O, each V shares a face with 1 Ti, and corners with 6 P. Through its 4 O, each P shares corners with 1 Cr, 2 Ti and 3 V.", "No other structure of this formula was found to lie lower.", "The magnetic order is undecided, since the lowest states are too close to rank with confidence.", "Occupations of the d shells' natural orbitals, out of 1 for each spin, with U = 1 eV on Cr and 1.4 eV on Ti and 1 eV on V: Cr, majority 0.98, 0.97 × 2, 0.27 × 2 and minority 0.22 × 2, 0.10, 0.09, 0.08; Ti1, majority 0.97, 0.21, 0.18, 0.10, 0.09 and minority 0.19, 0.18, 0.09, 0.08, 0.06; Ti2, majority 0.97, 0.21, 0.18, 0.10, 0.09 and minority 0.19, 0.18, 0.09, 0.08, 0.06; V1, majority 0.99, 0.97, 0.23, 0.21, 0.14 and minority 0.20, 0.19, 0.10, 0.08, 0.07. Other sites are left out.", "The electrons with a U may settle in several states, and this is the lowest that a search found in this cell. The orbitals with a U have less symmetry than the starting structure, and the atoms were free to follow.", "The band gap is indirect, from the zone-boundary point k = (0, 0.5, 0) to a point near k = (−0.36, 0.28, 0.14). Both edges of the gap belong to the minority spin. The least direct gap within one spin lies at the zone-boundary point k = (0, 0.5, 0). Here k is in the reciprocal axes of the conventional cell."]}, "run_times": {"relaxation_and_ground_state": ["The learned potential PET-OMat, first guess at the structure, which DFT may not use (36 atoms): 14 s on 4 vCPUs (AMD EPYC).", "r²SCAN+U single point (36 atoms, 3×3×3 k-mesh, spin-polarised): 39 s on 16 vCPUs (AMD EPYC).", "r²SCAN+U search for the lowest filling of the orbitals, 3 runs (36 atoms, spin-polarised, light settings): from 73 s (8 k-points) to 32 min (9 k-points) on 4 vCPUs (AMD EPYC), summing to 56 min.", "r²SCAN+U single point, 85 runs: from 18 s (36 atoms, 3×3×3 k-mesh, light settings) to 4.2 min (72 atoms, 90 k-points, spin-polarised) on 16 vCPUs, summing to 57 min.", "r²SCAN+U relaxation, 8 runs (spin-polarised): from 96 s (36 atoms, 3×3×3 k-mesh, 5 steps) to 4.3 min (36 atoms, 180 k-points, 2 steps) on 16 vCPUs (AMD EPYC), summing to 20 min.", "r²SCAN+U single point with band energies, 2 runs (36 atoms, 180 k-points, spin-polarised): 3.1 min (bands at 60 k-points) and 4.5 min (bands at 122 k-points) on 16 vCPUs (AMD EPYC).", "Together these used 27 vCPU-hours."]}}